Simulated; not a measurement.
{"formula": "In4As3P", "space_group": "P-43m", "property": "point defect", "of": {"defect": "Ce on In's site"}, "method": {"name": "HSE06 supercell at one k-point, with the atoms relaxed from where r²SCAN+rVV10 left them after a search in PBEsol, and corrected for its size", "program": "VASP 6.6.1, with our DFT code for the band gap and the permittivities, and pydefect 0.10.1 for the correction", "known_error": "Levels of a 4f shell weren't checked against measurement, but in r²SCAN Eu's lay 1.1 and 2.9 eV nearer the valence band, in two crystals, than an empirical model of spectra puts them; those tests had no relaxation in the hybrid."}, "notes": ["Charges from +1 to −3 were calculated, in a supercell of 48 atoms whose images lie 10.4 Å apart. There, at one mean-value k-point, away from Γ, VASP relaxed 26 defect structures with PBEsol, and then, with r²SCAN+rVV10, the best at each charge that the defect held. A relaxation stops, often at its first step in the second functional, once it is predicted to gain under 4 meV more in the first or 8 meV in the second, and that gain is counted. One that runs out of steps may have up to 50 meV left. The size correction (after Kumagai and Oba) uses a static permittivity of 13.9, from our DFT code's perturbation theory with r²SCAN. That functional gives this crystal a direct gap of only 0.37 eV, so the permittivity is a rough one, from a coarse k-mesh that avoids the points of high symmetry.", "Where Ce has a partly filled d or f shell, its levels are less sure, since its starting structures and spins come from semilocal functionals, and a hybrid too can misplace such a shell. Spin–orbit coupling is left out, though it is strong in the f shell of Ce.", "Only the nearest neighbours are listed, so longer bonds may be left out."], "caution": "Some of these results are doubtful; see the notes after them.", "values": {"host_band_gap_eV": 0.65, "stable_charges": [0], "transition_levels": []}, "structure": {"cell": {"a": 6.032}, "sites": [["In", "4e", 0.246, 0.246, 0.246], ["As", "3c", 0, 0.5, 0.5], ["P", "1a", 0, 0, 0]], "relaxed_in": "r²SCAN+rVV10", "starting_structure": "an ordered model of a disordered alloy, made by putting other elements into a structure from the Materials Project or the Crystallography Open Database and relaxing it with the learned potential PET-OMat"}, "ground_state": {"method": "r²SCAN+rVV10", "program": "our DFT code", "energy_above_hull_meV_per_atom": 3, "magnetic_order": "none"}, "notes_on_the_results": {"notes": ["VASP then relaxed the perfect cell and six of the defect's structures in HSE06, on the same lattice but without dispersion forces. The perfect cell's atoms hardly moved. The valence-band top is the perfect cell's highest level, moved by r²SCAN's step from its k-point to the true top, and the gap of 0.7 eV is HSE06's by our DFT code.", "With r²SCAN+rVV10, VASP also ran the states that are stable or nearly so in a larger supercell, of 96 atoms whose images lie 14.8 Å apart, but not every run there finished and came to rest. So they all keep the first cell's energies.", "The defect is neutral at every Fermi level, with no level found in the gap. No positive state was found to be stable in the gap. No negative state was found to be stable in the gap.", "Counting from the valence-band top, the study from r²SCAN+rVV10's energies, in the same gap, has no level in the gap.", "At a charge of 0, with one unpaired electron and 98% of the atoms' spin on one Ce, it has 1 P at 2.78 Å and 3 As at 2.85 Å, where In had 1 P at 2.57 Å and 3 As at 2.63 Å.", "The defect's own relaxation in HSE06 gained 0.19 eV at +1, 0.07 eV at 0, 0.03 eV at −1, 0.03 eV at −2 and 0.02 eV at −3.", "Another form of this crystal is 1 meV per atom lower, so this one may be unstable to a distortion that this supercell can't hold.", "The remaining notes are on the crystal's structure and ground state.", "In r²SCAN+rVV10, a gap as narrow as this crystal's is often half the real one, or less."]}, "run_times": {"this_property": ["Our DFT code, r²SCAN single point, 2 runs (8 atoms): 6 s (54 k-points) and 9 s (256 k-points) on 4 vCPUs (AMD EPYC).", "Our DFT code, r²SCAN single point with band energies, 4 runs (8 atoms, 5×5×5 k-mesh): from 6 s (bands at 2 k-points) to 11 s (bands at 4 k-points) on 4 vCPUs (AMD EPYC), summing to 37 s.", "Our DFT code, HSE06 single point with band energies (8 atoms, 5×5×5 k-mesh, bands at 2 k-points): 53 s on 16 vCPUs (AMD EPYC).", "Our DFT code, r²SCAN DFPT permittivity and Born charges with their ground state (8 atoms, 54 k-points): 2.2 min on 4 vCPUs (AMD EPYC).", "Our DFT code, r²SCAN DFPT Γ-point phonons with their ground state (8 atoms, 54 k-points): 11 min on 4 vCPUs (AMD EPYC).", "pydefect, finite-size charge corrections, 44 runs: 1 to 3 s each on 4 vCPUs, summing to 97 s.", "Its runs, timed or not, include those on the perfect crystal, and the semilocal search for the defect's structures."]}}